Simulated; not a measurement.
{"formula": "SrYCuTe2S", "space_group": "Cmcm", "property": "Seebeck coefficient against doping and temperature", "of": {"carriers": "electrons"}, "method": {"name": "Boltzmann equation at a constant relaxation time, on HSE06's bands with spin–orbit coupling, as our own script fitted them to its levels and r²SCAN's", "program": "The DFT code and BoltzTraP2 26.3.1", "known_error": "In our tests on 16 doped crystals with gaps under 1 eV in r²SCAN, it missed 66 measured coefficients by 20 μV/K in the median, and nine in ten by under 70. Our checks add no k-points between the lines that a note describes, so a value can occasionally be off by several times what they show, above all where many bands cross near an edge, as in a supercell."}, "notes": ["Each mass is that of one parabolic band with as many electrons and the same conductivity or Seebeck coefficient.", "The values without an axis are for grains of all orientations side by side.", "While one sign of carrier conducts, the coefficient depends on how the relaxation time changes with energy, and not on its length. The second set of values has scattering in proportion to the density of states, which in doped crystals missed measurements by more, nearly always falling short, and sometimes had the wrong sign.", "The highest power factor is sought among the dopings of 10¹⁷ to 10²¹ per cm³ that give the coefficient the carriers' own sign, and leave the Fermi level within 0.5 eV of the gap.", "Doping only moves the Fermi level in the static crystal's bands, which is crude at 10²¹ per cm³. Phonon drag and polarons are left out, and whether the crystal can be so doped or so heated isn't calculated.", "The remaining notes are on the crystal's structure and ground state.", "r²SCAN+rVV10 puts Cu's and Ag's filled d levels too high, so such a compound's gap is typically 0.6 to 1.1 eV too narrow, and can close.", "With spin–orbit coupling a gap in r²SCAN+rVV10 is usually too narrow, so it needn't be nearer the real one than the gap without."], "caution": "Some of these results are doubtful; see the notes after them.", "values": {"net_doping_per_cm3": [1e+18, 1e+19, 1e+20, 1e+21], "seebeck_coefficient_microvolt_per_K": {"300 K": [-391, -201, -63, null], "600 K": [-482, -287, -117, null], "900 K": [-531, -340, -160, null]}, "seebeck_coefficient_with_scattering_by_density_of_states_microvolt_per_K": {"300 K": [-345, -160, -38, null], "600 K": [-432, -238, -76, null], "900 K": [-479, -286, -109, null]}, "seebeck_coefficient_by_axis_microvolt_per_K": {"a": {"300 K": [-391, -202, -64, null], "600 K": [-484, -289, -120, null], "900 K": [-534, -345, -165, null]}, "b": {"300 K": [-391, -202, -62, null], "600 K": [-480, -285, -113, null], "900 K": [-523, -334, -150, null]}, "c": {"300 K": [-389, -200, -62, null], "600 K": [-480, -285, -115, null], "900 K": [-532, -338, -156, null]}}, "conductivity_over_relaxation_time_1e18_per_ohm_m_s": {"300 K": [0.066, 0.66, 6.2, null], "600 K": [0.064, 0.63, 6.0, null], "900 K": [0.061, 0.61, 5.8, null]}, "conductivity_over_relaxation_time_by_axis_1e18_per_ohm_m_s": {"a": {"300 K": [0.1, 1.0, 9.8, null], "600 K": [0.1, 1.0, 9.6, null], "900 K": [0.098, 0.97, 9.4, null]}, "b": {"300 K": [0.056, 0.56, 5.2, null], "600 K": [0.054, 0.53, 5.0, null], "900 K": [0.051, 0.5, 4.7, null]}, "c": {"300 K": [0.039, 0.39, 3.6, null], "600 K": [0.037, 0.37, 3.5, null], "900 K": [0.036, 0.35, 3.3, null]}}, "undoped_seebeck_coefficient_microvolt_per_K": {"600 K": -48, "900 K": -45}, "undoped_seebeck_coefficient_with_scattering_by_density_of_states_microvolt_per_K": {"600 K": -278, "900 K": -279}, "undoped_seebeck_coefficient_by_axis_microvolt_per_K": {"a": {"600 K": 28, "900 K": 9}, "b": {"600 K": 37, "900 K": 42}, "c": {"600 K": -533, "900 K": -482}}, "undoped_conductivity_over_relaxation_time_1e18_per_ohm_m_s": {"600 K": 0.00013, "900 K": 0.0074}, "undoped_conductivity_over_relaxation_time_by_axis_1e18_per_ohm_m_s": {"a": {"600 K": 0.00022, "900 K": 0.013}, "b": {"600 K": 0.00012, "900 K": 0.0067}, "c": {"600 K": 5.4e-05, "900 K": 0.0029}}, "undoped_carriers_of_each_sign_per_cm3": {"600 K": 1100000000000000.0, "900 K": 6.7e+16}, "fermi_level_above_the_conduction_band_bottom_eV": {"300 K": [-0.05, 0.02, 0.16, null], "600 K": [-0.16, -0.03, 0.15, null], "900 K": [-0.29, -0.11, 0.12, null]}, "conductivity_mass_in_electron_masses": {"300 K": [0.42, 0.43, 0.46, null], "600 K": [0.44, 0.44, 0.47, null], "900 K": [0.46, 0.46, 0.49, null]}, "seebeck_mass_in_electron_masses": {"300 K": [0.45, 0.45, 0.46, null], "600 K": [0.46, 0.46, 0.47, null], "900 K": [0.47, 0.47, 0.48, null]}, "highest_power_factor_over_relaxation_time_1e10_W_per_m_K2_s": {"300 K": 3.0, "600 K": 8.3, "900 K": 15}, "doping_at_that_power_factor_per_cm3": {"300 K": 3e+19, "600 K": 8e+19, "900 K": 1e+20}, "seebeck_coefficient_at_that_power_factor_microvolt_per_K": {"300 K": -130, "600 K": -134, "900 K": -134}, "gap_of_these_bands_eV": 1.04}, "structure": {"cell": {"a": 4.191, "b": 14.253, "c": 10.485}, "sites": [["Sr", "4c", 0, 0.2793, 0.25], ["Y", "4a", 0, 0, 0], ["Cu", "4c", 0, 0.5212, 0.25], ["Te", "8f", 0, 0.3538, 0.5656], ["S", "4c", 0, 0.9357, 0.25]], "relaxed_in": "r²SCAN+rVV10", "starting_structure": "a calculated one from the Open Quantum Materials Database"}, "ground_state": {"method": "r²SCAN+rVV10", "program": "dft", "energy_above_hull_meV_per_atom": 25, "magnetic_order": "none"}, "notes_on_the_results": {"notes": ["The bands are r²SCAN's, corrected by a fit to HSE06's own levels at 36 k-points. Near the edges the fit misses a point that is left out of it by about 5 meV, on average.", "The bands have a gap of 1.04 eV, against a gap of 0.70 eV in r²SCAN with spin–orbit coupling.", "Within 0.3 eV of their bottom, the conduction bands have minima at the zone-boundary point k = (0, 1, 0) (one valley). Here k is in the reciprocal axes of the conventional cell. Valleys with a barrier of under 15 meV between them count as one. Where two bands cross, the interpolation can make the crossing look like a valley.", "The sums count the calculated bands' states within 1.2 eV of the band edges, with BoltzTraP2's limit on the Fermi function's argument (fd._FD_XMAX) set to 60. For the second set, our script finds the mean squared velocity at each energy in bins of 0.005 meV, on up to eight randomly shifted k-meshes.", "BoltzTraP2 interpolated the bands from 349 k-points that symmetry leaves distinct, and misses further points near the edges by about 1 meV. The crystal's lattice planes lie up to 10.5 Å apart, so each k-point near a band edge was put on a line of 12 across the zone, at right angles to those planes. As a check, the sums were repeated with lines of half as many, and with a Fourier series that is smoother from one line to the next, each time with other random shifts. That changes the given tables of Seebeck coefficients and conductivities by 4% or less, with a coefficient's size taken as at least 86 μV/K and at most 500.", "The undoped values hang on the gap, and the coefficient above all on the assumption that electrons and holes have the same relaxation time. At 600 and 900 K they hold only for a perfect crystal, since a real one's defects can outnumber so few carriers. At 300 K so few carriers cross the gap that they aren't given.", "A null Seebeck coefficient at one doping is where the Fermi level would lie over 0.5 eV beyond the gap, which wasn't calculated."]}, "run_times": {"this_property": ["r²SCAN single point, 2 runs (12 atoms): 12 s (48 k-points) and 19 s (144 k-points) on 4 vCPUs (AMD EPYC).", "r²SCAN single point with band energies (12 atoms, 96 k-points, bands at 99 k-points): 17 s on 16 vCPUs (AMD EPYC).", "r²SCAN single point with band energies (12 atoms, 96 k-points, bands at 8 k-points): 15 s on 4 vCPUs (AMD EPYC).", "r²SCAN+SOC single point with band energies, 5 runs (12 atoms, 81 k-points): from 16 s (bands at 12 k-points) to 47 s (bands at 84 k-points) on 16 vCPUs, summing to 2.6 min.", "Gaussian-process model of a hybrid's correction to the bands, 3 runs: 1 to 2 s each on 4 vCPUs, summing to 4 s.", "HSE06+SOC single point with band energies, 2 runs (12 atoms, 12 k-points, light settings): 2.0 min (bands at 12 k-points) and 2.6 min (bands at 18 k-points) on 16 vCPUs (AMD EPYC).", "r²SCAN+SOC single point with band energies, 2 runs (12 atoms, 81 k-points, bands at 86 k-points): 2.2 to 2.7 min each on 16 vCPUs (Intel Xeon).", "BoltzTraP2, band interpolation and Boltzmann transport, 3 runs (12 atoms, 7 bands): from 13 s (349 irreducible k-points) to 16 s (254 irreducible k-points) on 4 vCPUs (Intel Xeon), summing to 43 s.", "BoltzTraP2, band interpolation and search for valleys (12 atoms, 7 bands, 183 irreducible k-points): 4 s on 4 vCPUs (Intel Xeon).", "Together these used 3.4 vCPU-hours."]}}